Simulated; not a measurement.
{"formula": "LaYPd4", "space_group": "Cmcm", "property": "electric field gradients and quadrupole couplings", "method": {"name": "r²SCAN", "program": "our DFT code", "known_error": "In our tests on 74 crystals, 83 quadrupole couplings of various elements lay typically 10% from the measured ones, and within 25% four times in five, though small ones can be far off."}, "notes": ["The gradients are for atoms at rest. Vzz is the tensor's principal value of largest size. A coupling is the size of eQVzz/h, for the isotope's tabulated quadrupole moment Q (Stone, IAEA, INDC(NDS)-0833, 2021). A site's number counts its element's sites in the structure's order."], "caution": "Some of these results are doubtful; see the notes after them.", "structure": {"cell": {"a": 4.242, "b": 19.569, "c": 5.869}, "sites": [["La", "4c", 0, 0.4198, 0.25], ["Y", "4c", 0, 0.7251, 0.25], ["Pd", "4a", 0, 0, 0], ["Pd", "4c", 0, 0.5749, 0.25], ["Pd", "8f", 0, 0.1489, 0.0187]], "relaxed_in": "r²SCAN", "starting_structure": "a calculated one from the Alexandria database"}, "values": {"sites": {"La": {"Vzz_1e21_V_per_m2": 2.93, "asymmetry": 0.0, "Vzz_axis": "along c (towards a neighbouring Pd)", "isotope": "139La", "quadrupole_coupling_size_MHz": 14.6, "highest_NQR_line_MHz": 3.12}, "Y": {"Vzz_1e21_V_per_m2": -7.39, "asymmetry": 0.32}, "Pd1": {"Vzz_1e21_V_per_m2": -11.5, "asymmetry": 0.16, "isotope": "105Pd", "quadrupole_coupling_size_MHz": 183, "highest_NQR_line_MHz": 54.6}, "Pd2": {"Vzz_1e21_V_per_m2": -11.4, "asymmetry": 0.52, "isotope": "105Pd", "quadrupole_coupling_size_MHz": 183, "highest_NQR_line_MHz": 52.3}, "Pd3": {"Vzz_1e21_V_per_m2": -9.0, "asymmetry": 0.46, "isotope": "105Pd", "quadrupole_coupling_size_MHz": 144, "highest_NQR_line_MHz": 41.5}}}, "ground_state": {"method": "r²SCAN", "program": "our DFT code", "energy_above_hull_meV_per_atom": 33, "magnetic_order": "none"}, "notes_on_the_results": {"notes": ["The gradient at Pd1, Pd2 and Pd3 is what is left of large parts that cancel. In our repeats of gradients over 0.3 × 10²¹ V/m² that passed our other checks, our DFT code's and VASP's sizes differed by over a quarter at 3 of 36 sites of Pd and 12 of 55 of Pt.", "At Y, Pd1, Pd2 and Pd3, a coarser mesh of k-points may change the gradient by up to a quarter, or by 0.04 × 10²¹ V/m² where it is small."]}, "run_times": {"this_property": ["Our DFT code, r²SCAN single point with electric field gradients, 2 runs (12 atoms): 13 s (400 k-points) and 27 s (900 k-points) on 16 vCPUs (AMD EPYC)."]}}